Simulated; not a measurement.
{"material": "amorphous Ga₅₀In₃₁W₁₉ oxide", "nominal_atomic_percent": {"Ga": 17.95, "In": 11.13, "O": 64.09, "W": 6.82}, "how_its_cells_were_made": "The learned potential PET-MAD-S 1.6 cooled 6 melts of about 102 atoms (starting temperature 3000 to 3500 K) at 67 to 77 K/ps, with its pressure corrected to DFT's, to 45% of their starting temperature, and then to 300 K in a few ps. VASP, in r²SCAN+rVV10 without spin, then relaxed each glass's atoms and volume at 0 K. Springs kept the hot anions from pairing. So fast a quench leaves more disorder than a real glass has, and the composition may really crystallise or unmix.", "cell": "Number 4 of 5. One cell's values scatter about the glass's.", "atoms_in_the_cell": {"Ga": 18, "In": 12, "O": 66, "W": 7}, "structure": {"method": "A learned potential's quench, last relaxed in r²SCAN+rVV10 by our DFT code.", "cubic_cell_side_angstrom": 11.04, "positions_angstrom": {"Ga": [[6.85, 5.42, 1.49], [10.01, 5.47, 1.69], [5.42, 2.5, 5.65], [0.3, 5.39, 9.59], [6.52, 5.89, 6.28], [0.33, 9.12, 5.13], [4.59, 7.87, 2.07], [8.31, 8.93, 5.84], [6.36, 6.75, 9.49], [7.48, 9.73, 9.19], [4.2, 5.61, 10.77], [5.66, 10.66, 7.25], [5.19, 5.23, 4.04], [8.16, 6.86, 3.79], [7.85, 3.61, 3.26], [5.11, 2.67, 1.19], [7.54, 8.64, 0.84], [2.54, 10.03, 7.24]], "In": [[5.37, 10.88, 0.14], [3.69, 7.99, 5.3], [9.42, 6.11, 7.23], [2.45, 3.14, 5.2], [10.29, 2.94, 5.65], [4.32, 11.03, 3.67], [10.23, 10.91, 7.56], [9.88, 9.51, 2.76], [4.94, 2.66, 8.81], [9.45, 0.32, 11.02], [10.17, 8.08, 10.26], [2.46, 4.43, 2.11]], "O": [[9.77, 5.97, 3.5], [1.21, 3.6, 9.81], [0.71, 4.39, 4.87], [10.93, 6.71, 5.8], [2.32, 6.6, 4.29], [9.4, 10.0, 9.24], [7.13, 6.19, 7.96], [9.26, 1.72, 7.4], [3.37, 7.03, 0.85], [1.15, 8.49, 10.78], [8.75, 0.09, 5.5], [4.19, 4.61, 9.13], [10.95, 10.65, 4.1], [2.72, 8.84, 8.61], [5.29, 6.2, 2.43], [5.81, 9.0, 1.27], [5.4, 6.83, 5.13], [1.03, 5.18, 7.67], [8.32, 8.73, 3.98], [7.22, 5.22, 4.01], [0.22, 8.08, 3.59], [3.06, 1.59, 8.99], [5.67, 1.48, 7.18], [0.77, 5.45, 2.36], [6.93, 3.49, 8.49], [8.58, 4.35, 1.65], [0.86, 1.79, 4.73], [10.5, 6.13, 0.08], [1.24, 0.17, 7.6], [8.25, 0.1, 2.6], [4.6, 7.28, 9.69], [6.25, 10.87, 4.61], [3.21, 3.72, 7.05], [5.72, 10.36, 9.08], [3.83, 4.0, 0.71], [5.51, 1.9, 10.62], [2.3, 0.08, 2.88], [4.05, 8.95, 3.47], [4.21, 9.95, 6.41], [8.99, 4.15, 6.71], [6.76, 2.33, 4.37], [3.62, 4.23, 3.81], [1.4, 2.58, 2.26], [10.57, 6.94, 8.65], [3.4, 6.6, 6.98], [0.15, 1.03, 9.8], [7.49, 10.52, 11.0], [4.91, 0.96, 1.93], [3.55, 9.69, 0.03], [8.1, 7.0, 5.79], [10.74, 0.46, 1.65], [6.23, 3.7, 2.18], [9.63, 4.43, 9.19], [1.94, 9.01, 5.84], [6.14, 5.51, 10.85], [7.27, 9.62, 7.21], [8.66, 2.0, 10.01], [7.88, 7.02, 1.83], [7.63, 8.01, 10.04], [9.42, 9.11, 0.85], [9.13, 2.37, 3.93], [0.7, 2.64, 7.31], [2.22, 6.13, 9.7], [10.07, 9.14, 6.45], [3.93, 1.66, 4.95], [5.56, 4.33, 5.81]], "W": [[0.58, 6.19, 4.24], [7.77, 0.73, 4.19], [0.85, 1.03, 3.0], [2.85, 8.26, 10.31], [8.63, 3.07, 8.57], [2.78, 5.3, 7.96], [1.32, 2.04, 8.88]]}}, "density": {"method": "The volume that VASP's r²SCAN+rVV10 gave after the learned potential's quench.", "known_error": "It was 4% from the measured density (root mean square) in 45 oxide glasses and dense films.", "g_per_cm3": 6.14}, "thermal_conductivity": {"method": "Calculated by the harmonic theory of Allen and Feldman, in r²SCAN+rVV10 without spin, by our plane-wave PAW DFT code. That relaxed the cell's atoms again at its volume, to 0.003 eV/Å, and found its force constants by perturbation theory, at 500 eV and Γ. They were interpolated to 4×4×4 wavevectors, with the long-ranged forces of the Born charges. A mode's diffusivity sums its couplings to the others by the heat flux, and we gave that sum's delta function a Gaussian's standard deviation of 1 meV, which is four spacings of the lower half of the modes. The modes have Bose–Einstein statistics, and the structure is frozen at every temperature. Anharmonicity, the long free paths of sound waves, any electrons' heat and a film's interfaces are left out.", "known_error": "It usually reads low, and it failed its check on films. For about 55 bulk oxide glasses at room temperature, it gave a median 0.8 of the measured value, and 0.65 to 1.1 for eight in ten. About a quarter of those were measured as diffusivities, which we multiplied by our own heat capacities. For 19 oxide and nitride films the median was 0.8 too, but that range was 0.5 to 1.6, and it predicted the changes between one laboratory's films no better than assuming none. In–Zn and In–Ga–Zn oxides read 0.45 to 0.75, and no oxide of Hf or Zr could be checked. Other temperatures are nearly unchecked, and the cold values can be much lower still, as Si₃N₄'s was at 100 K.", "at_300_k_w_per_m_k": 0.727, "along_x_y_and_z_at_300_k_w_per_m_k": [0.727, 0.76, 0.695], "by_temperature_w_per_m_k": {"100 K": 0.424, "150 K": 0.55, "200 K": 0.631, "250 K": 0.687, "300 K": 0.727, "400 K": 0.777, "500 K": 0.805, "600 K": 0.822}}, "dielectric_response": {"method": "Perturbation theory in r²SCAN+rVV10 by our DFT code, on a shifted 2×2×2 mesh, with the ions' part from the harmonic modes at Γ. One soft mode can dominate that part in a cell.", "known_error": "These weren't themselves checked against measurements. In 356 oxide cells both constants were a median 2% above those of a method in VASP, whose static constant erred by about 25% against measured oxides. That one was 1.6 to 1.8 times too high for five of nine films with much La or Zr, and only 0.4 to 0.6 of the four highest measured constants, those of Nb₂O₅, SrTa₂O₆, LaLuO₃ and a bismuth borate.", "electronic_dielectric_constant": 3.85, "static_dielectric_constant": 16.7, "mean_born_charges_e": {"Ga": 3.02, "In": 3.57, "O": -2.03, "W": 5.22}}, "notes_on_the_results": {"remarks": ["One melt gave no relaxation. The relaxation stalled."]}, "run_times": ["r²SCAN+rVV10 relaxation, perturbation theory with a field and Allen–Feldman sums in our DFT code (103 atoms): 815 s on 16 vCPUs (AMD EPYC)."]}